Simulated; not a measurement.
{"formula": "Sc2ZrCu3", "space_group": "Cmmm", "property": "plasma frequency and Fermi velocity", "method": {"name": "r²SCAN", "program": "The DFT code and BoltzTraP2 26.3.1", "known_error": "In our tests on 28 metals, its plasma frequencies missed the measured ones by 13% in the median and were mostly too high, most of all in the magnets Fe and FeSn, at 1.7 and 2.6 times the measured."}, "notes": ["BoltzTraP2 interpolated the bands from 3150 irreducible k-points. The sums over the Fermi surface are at 300 K, without spin–orbit coupling. The plasma frequency is Drude's, unscreened. All electrons are taken to have one mean free path λ, which isn't calculated. Correlations that make electrons heavier are left out.", "These are the figures of the magnetic order that is given, and can change much with that order."], "caution": "The crystal's structure or ground state is in some doubt; see the notes after the results.", "structure": {"cell": {"a": 4.618, "b": 13.814, "c": 3.216}, "sites": [["Sc", "4i", 0, 0.3323, 0], ["Zr", "2a", 0, 0, 0], ["Cu", "2c", 0.5, 0, 0.5], ["Cu", "4j", 0, 0.1666, 0.5]], "relaxed_in": "r²SCAN", "starting_structure": "a calculated one from the Alexandria database"}, "values": {"plasma_frequency_eV": 3.54, "rms_fermi_velocity_1e5_m_per_s": 3.29, "resistivity_times_mean_free_path_1e-16_ohm_m2": 14.1, "lowest_plasma_frequency_eV": 3.25, "highest_plasma_frequency_eV": 4.03, "resistivity_times_mean_free_path_along_best_axis_1e-16_ohm_m2": 11.7, "resistivity_times_mean_free_path_along_worst_axis_1e-16_ohm_m2": 16.8}, "ground_state": {"method": "r²SCAN", "program": "dft", "energy_above_hull_meV_per_atom": 31, "magnetic_order": "antiferromagnetic"}, "notes_on_the_results": {"notes": ["The plasma frequency is 4.03 eV along c, 3.30 along b and 3.25 along a, with a root mean square of 3.54. On their own k-mesh, these sums have 0.76 states per eV and atom at the Fermi level.", "The resistivity times λ is 11.7 × 10⁻¹⁶ Ω m² along c, 14.7 along a and 16.8 along b, with a harmonic mean of 14.1.", "The remaining notes are on the crystal's structure and ground state.", "Another structure of this formula, one from Alexandria in space group P4/mmm, lies 7 meV per atom below the crystal.", "DFT often gives a metal weak moments that the real one lacks, so this one's may not be real."]}, "run_times": {"this_property": ["r²SCAN single point with band energies, 19 runs (12 atoms, 432 k-points, spin-polarised): from 14 s (bands at 80 k-points) to 57 s (bands at 320 k-points) on 16 vCPUs (AMD EPYC), summing to 12 min.", "BoltzTraP2, band interpolation and Boltzmann transport, 5 runs (12 atoms, 22 bands): from 5 s (80 irreducible k-points) to 66 s (3,150 irreducible k-points) on 4 vCPUs (Intel Xeon), summing to 99 s.", "Together these used 3.2 vCPU-hours."]}}